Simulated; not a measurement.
{"formula": "AgIn2Ga", "space_group": "P4/mmm", "property": "Bader charges", "method": {"name": "r²SCAN, with Bader's analysis of the density", "program": "our DFT code", "known_error": "In our tests on over 100 crystals, our DFT code's and VASP's mean charges of an element differed by 0.01 e in the median, and by about 0.3 e at most, in perchlorates, where our DFT code's match a calculation with all the electrons."}, "notes": ["A Bader charge is not an oxidation state: in a salt it's usually smaller, and in an alloy it also counts how the atoms share the space.", "Our own script averages the atoms' charges, and gives any maximum of the density on a bond between two like atoms of a non-metal or metalloid to those atoms.", "Electrons between the atoms, as in an electride, count as an atom's unless the density has a maximum there."], "structure": {"cell": {"a": 3.154, "c": 8.515}, "sites": [["Ag", "1a", 0, 0, 0], ["In", "2h", 0.5, 0.5, 0.2396], ["Ga", "1b", 0, 0, 0.5]], "relaxed_in": "r²SCAN", "starting_structure": "a calculated one from the Alexandria database"}, "values": {"mean_charges_e": {"Ag": -0.26, "In": 0.17, "Ga": -0.07}, "mean_basin_volumes_Å3": {"Ag": 20.2, "In": 21.9, "Ga": 20.8}}, "ground_state": {"method": "r²SCAN", "program": "our DFT code", "energy_above_hull_meV_per_atom": 105, "magnetic_order": "none"}, "run_times": {"this_property": ["Our DFT code, r²SCAN single point with Bader charges (4 atoms, 2,420 k-points): 26 s on 4 vCPUs (Intel Xeon)."]}}